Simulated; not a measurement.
{"formula": "CaLuF5", "space_group": "C2/c", "property": "relaxed structure and formation energy", "method": {"name": "r²SCAN", "program": "dft", "known_error": "On oxides and halides in our tests, it missed measured formation enthalpies by 0.07 eV per atom and volumes by 1% on average. Its competing phases and elements may have used any of our builds. Put on one zero, their energies agreed within 0.13 meV per atom in nine of ten, but about one magnetic run in fifty ended in another state."}, "notes": ["A learned potential took the relaxation's first steps, and DFT finished it. No distortion of lower symmetry was looked for, except any that an order of spins or orbitals brings, so the crystal may be unstable against one.", "The hull is built from a list of measured and predicted phases of these elements, in the same method. Most of those were relaxed by a learned potential and then loosely by DFT, which in a few left the potential's cell as it was.", "A label such as F1 counts that element's sites, in the structure's order.", "The formation energy is relative to fcc Ca, hcp Lu (ferromagnetic in r²SCAN, unlike the real metal; the moments lower that metal by about 25 meV per Lu atom) and F₂ molecules.", "Our list of phases has no other structure of this formula, so none was compared.", "r²SCAN puts Lu's filled 4f levels above fluorine's 2p band, so a fluoride's gap can be too narrow in r²SCAN. In our tests two Lu fluorides' gaps lay 1.2 to 1.3 eV under those with Y in place of Lu, against 0.2 to 0.3 in HSE06.", "The gap of a halide in r²SCAN is typically 25 to 35% too narrow, by our tests."], "structure": {"cell": {"a": 4.164, "b": 15.061, "c": 5.478, "beta": 94.04}, "sites": [["Ca", "4e", 0, 0.1789, 0.25], ["Lu", "4e", 0, 0.4226, 0.25], ["F", "4e", 0, 0.8737, 0.25], ["F", "8f", 0.0031, 0.3068, -0.0028], ["F", "8f", 0.2393, 0.4593, 0.6092]], "relaxed_in": "r²SCAN", "before_relaxation": {"source": "a guess, made by putting other elements into a structure that a learned potential had relaxed, and scaling its cell", "space_group": "C2/c", "cell": {"a": 4.13, "b": 15.1, "c": 5.5, "beta": 93.28}, "sites": [["Ca", "4e", 0, 0.1764, 0.25], ["Lu", "4e", 0, 0.4245, 0.25], ["F", "4e", 0, 0.878, 0.25], ["F", "8f", 0.0084, 0.3111, 0.0033], ["F", "8f", 0.2315, 0.4613, 0.6019]]}}, "values": {"formation_energy_eV_per_atom": -4.3, "energy_above_hull_meV_per_atom": 29, "cohesive_energy_eV_per_atom": 5.84, "band_gap_eV": 7.49, "gap_is_direct": true, "least_direct_gap_eV": 7.49, "density_g_per_cm3": 6.01, "volume_Å3_per_atom": 12.24, "magnetic_order": "none", "dimensions_of_bonding": 3, "is_polar": false, "nearest_neighbours_Å": {"Lu–F": 2.21, "Ca–F": 2.37}, "neighbours": {"Ca": "10 F at 2.37 to 2.85 Å", "Lu": "8 F (6 at 2.21 and 2 at 2.23 Å) [LuF₈ square antiprism]", "F1": "2 Lu at 2.21 Å (141° apart) and 2 Ca at 2.85 Å", "F2": "1 Lu at 2.23 Å and 3 Ca (1 at 2.37, 1 at 2.42 and 1 at 2.56 Å)", "F3": "2 Lu at 2.21 Å (109° apart) and 1 Ca at 2.45 Å"}, "shortest_distances_of_other_pairs_Å": {"Lu–Lu": 3.6, "Ca–Lu": 3.66, "Ca–Ca": 3.95}, "lowest_mixture_of_other_formulas": [{"formula": "LuF3", "space_group": "Pnma", "share_of_atoms": 0.571, "formation_energy_eV_per_atom": -4.392, "structure_is_by_analogy": true}, {"formula": "CaF2", "space_group": "Fm-3m", "share_of_atoms": 0.429, "formation_energy_eV_per_atom": -4.245, "structure_is_from": "the Materials Project"}], "energy_above_that_mixture_meV_per_atom": 29}, "notes_on_the_results": {"notes": ["Through its 10 F, Ca shares faces with 2 Lu, edges with 6 Ca and 3 Lu, and corners with 2 Ca and 2 Lu. Through its 8 F, Lu shares faces with 2 Ca, edges with 3 Ca and 2 Lu, and corners with 2 Ca and 2 Lu.", "No moments survive from a start with parallel spins.", "The band gap is direct, at Γ."]}, "run_times": {"relaxation_and_ground_state": ["The learned potential PET-MAD, first guess at the structure, which DFT may not use (14 atoms): 18 s on 4 vCPUs (Intel Xeon).", "r²SCAN single point, 2 runs (14 atoms): 19 s (60 k-points, spin-polarised) and 28 s (240 k-points) on 4 vCPUs (Intel Xeon).", "r²SCAN relaxation (14 atoms, 60 k-points, 7 steps): 12 s on 16 vCPUs (Intel Xeon).", "r²SCAN single point with band energies (14 atoms, 60 k-points, bands at 119 k-points): 5 s on 16 vCPUs (AMD EPYC).", "r²SCAN single point with band energies (14 atoms, 60 k-points, bands at 5 k-points): 9 s on 4 vCPUs (Intel Xeon).", "Together these used 9.5 vCPU-minutes."]}}